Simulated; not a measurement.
{"material": "amorphous SiO₂/largely crystalline HfO₂ with an oxide layer of 75% Y and 25% Mo", "family": "dipole layers between amorphous silica and largely crystalline hafnia", "design": {"dopant": "Y", "codopant": "Mo", "share": 25}, "added_cations_1e14_per_cm2": {"Mo": 1.81, "Y": 5.44}, "method": "Learned potentials made this structure. NEP89 quenched the two films, and PET-MAD relaxed them, and then, with every mass set to 25 u, melted the middle of the stack at 5000 K, held it at 3200 K for 4.5 ps, cooled it to 1400 K in 9 ps and then to 100 K, and relaxed it. r²SCAN at 500 eV (PAW, Γ point, dipole correction) then relaxed it for up to 12 steps, towards 0.12 eV/Å. Atoms tagged 0 stayed where the potentials put them, and those tagged 2 moved as one body. The undoped stacks' and crystalline oxides' values were calculated beforehand in the DFT code, with the same PAW files. A threshold shift is the vacuum step of a blank, which is the same stack with a layer of HfO₂, less this stack's.", "check_against_measurements": "This method missed its check: for six elements, differences between mean shifts were 0.32 V off, where 0.25 was allowed and predicting no change gives 0.44. That supports a large change's direction, and not its size. The other quantities are unchecked. No measured shift was compared for Mo. Measured with Y alone, in other stacks: −0.14 V for 0.1 nm of its oxide, and −0.22 V for 0.7 nm (Zheng et al., IEEE Transactions on Electron Devices, 2022).", "limits": "There is no silicon channel, gate metal or fixed charge, and the layer was put at the interface by hand. The potentials have no explicit long-range electrostatics. PET-MAD's energies favour large dipoles more than r²SCAN's do, so it probably exaggerates differences between layers. The slab's free faces can set its gap. The melt's height is fixed by an assumed volume for each oxide, which the added thickness mostly repeats.", "note": "This is one small glass. Its step scatters from glass to glass by 0.6 to 1.2 V, depending on the layer, so only the mean of many is a prediction. A state's shares are as the DFT code divides it among the atoms, and another division would give other shares.", "zero_of_the_shifts": "The blank only adds HfO₂ to HfO₂, which should shift nothing, yet its vacuum step lies 0.26 ± 0.05 V from that of the stack with no layer, for an unknown cause. So the zero of these shifts is unsure by about that much, and those from the blank were mostly more negative than the measured ones.", "threshold_shift_of_all_cells_V": {"mean": -0.419, "standard_error": 0.08, "cells": 128, "mean_from_the_stack_with_no_layer": -0.154}, "r2SCAN": {"vacuum_step_hafnia_less_silica_eV": -1.84, "slab_gap_eV": 2.518, "highest_filled_state_shares": {"Si": 0.01, "O": 0.93, "Hf": 0.0, "Y": 0.06, "Mo": 0.0}, "lowest_empty_state_shares": {"Si": 0.01, "O": 0.4, "Hf": 0.01, "Y": 0.02, "Mo": 0.56}, "threshold_shift_V": 0.367, "largest_force_left_eV_per_angstrom": 0.1, "dopants": {"Mo": {"effective_coordination_number": 4.25, "oxygen_bond_angstrom": 1.803, "share_of_its_oxygens_on_Si": 0.22, "share_of_its_oxygens_on_Hf": 0.11}, "Y": {"effective_coordination_number": 4.71, "oxygen_bond_angstrom": 2.224, "share_of_its_oxygens_on_Si": 0.28, "share_of_its_oxygens_on_Hf": 0.52}}, "Si_O_Si_bridges": 44, "oxygens_on_one_Si": 8, "O_O_bonds": 0}, "structure_from_the_learned_potentials": {"cell_angstrom": [10.5, 10.5, 30.0], "elements": "Si Si O O O O O Si O O Si O O O Si O O O Si O O Si Si O O O O Si O O O O Si O Si O Si O Si O O O O O Si O Si Si Si O O Si Si O O O O O O Si O O O O O Si O Si Si O Si O O O O Hf O Hf Hf Hf O O O O O O Hf Hf Hf O O O Hf Hf Hf O O O O O Hf O O O O Hf Hf O O Hf O Hf O O O Hf Hf O O O Hf Hf O O Hf O Hf Hf O Hf O Hf O O O O O O O O O O O O O Y O O Mo O Y O Y O Y Y O O O O O Y O O O Mo O", "tags": "00011101010000001100100100011011000111101101111110000000010110110001011022212212211211211212211211212222111122221212121212111122212211111111222211111111111111111111111", "positions_angstrom": [[7.484, 8.54, 6.386], [7.099, 0.85, 6.374], [1.597, 6.34, 6.044], [6.789, 2.384, 11.433], [10.09, 9.198, 15.236], [9.317, 10.272, 12.337], [4.735, 9.194, 9.052], [1.612, 7.751, 11.19], [6.748, 2.186, 5.508], [0.767, 0.558, 10.851], [2.865, 2.581, 6.511], [6.34, 3.605, 7.618], [8.898, 7.745, 6.432], [1.711, 3.65, 6.074], [1.023, 4.974, 6.685], [5.766, 0.5, 7.274], [0.311, 5.125, 12.662], [0.588, 6.414, 14.891], [5.43, 6.338, 6.149], [4.28, 2.982, 5.871], [8.231, 4.425, 12.308], [6.027, 9.98, 8.524], [9.657, 0.68, 8.204], [10.116, 2.804, 11.559], [5.428, 6.012, 7.764], [2.886, 7.628, 8.0], [1.308, 4.886, 8.287], [5.062, 5.16, 10.878], [1.586, 6.373, 10.381], [9.919, 5.189, 6.493], [6.573, 0.313, 9.81], [10.005, 6.884, 17.194], [6.574, 5.019, 8.401], [10.076, 2.051, 8.999], [5.82, 3.424, 6.078], [1.906, 2.8, 10.351], [6.859, 3.566, 12.586], [5.531, 4.493, 12.312], [1.376, 5.938, 13.565], [6.456, 7.503, 5.72], [4.399, 1.735, 10.272], [9.87, 5.015, 10.219], [7.07, 8.876, 7.934], [1.914, 7.317, 12.742], [9.725, 4.374, 11.718], [6.434, 4.998, 9.982], [0.549, 5.855, 16.424], [5.804, 1.225, 10.911], [10.096, 9.943, 10.901], [3.097, 2.569, 8.11], [2.08, 8.963, 5.914], [1.762, 10.338, 6.745], [2.645, 7.499, 6.396], [8.332, 1.097, 7.394], [2.472, 10.2, 8.188], [7.482, 9.965, 5.574], [10.321, 6.966, 8.444], [2.627, 8.758, 10.448], [4.007, 6.961, 5.706], [0.508, 5.793, 9.363], [5.428, 0.316, 12.221], [2.395, 1.121, 5.99], [9.389, 10.084, 9.429], [3.975, 4.289, 10.03], [0.201, 0.15, 7.074], [9.241, 6.435, 7.323], [7.943, 5.784, 8.014], [0.475, 2.088, 10.393], [3.154, 8.936, 8.922], [0.146, 8.448, 11.136], [3.37, 2.849, 9.674], [5.884, 4.93, 5.422], [5.591, 4.174, 22.562], [5.594, 7.675, 22.555], [8.119, 0.681, 22.756], [0.229, 7.445, 20.51], [8.116, 7.679, 22.753], [4.335, 0.674, 24.139], [5.168, 0.762, 20.418], [9.584, 4.177, 24.151], [2.865, 7.671, 22.746], [6.479, 0.747, 18.863], [7.363, 0.068, 14.366], [0.344, 0.687, 22.558], [1.445, 2.305, 20.974], [4.283, 5.946, 20.574], [4.336, 4.172, 24.145], [0.608, 4.086, 20.38], [2.677, 9.41, 19.041], [5.625, 2.426, 24.519], [9.936, 2.722, 19.378], [0.34, 4.175, 22.568], [9.585, 7.678, 24.14], [7.728, 9.566, 19.076], [7.904, 2.3, 19.222], [3.185, 2.42, 24.574], [1.335, 9.442, 20.868], [8.832, 9.778, 17.452], [0.376, 9.429, 24.502], [4.344, 2.641, 20.107], [1.753, 9.425, 23.035], [0.343, 7.673, 22.557], [2.869, 0.678, 22.749], [3.186, 9.422, 24.56], [6.626, 7.857, 18.808], [0.247, 0.745, 20.414], [5.523, 4.328, 20.332], [8.819, 0.544, 20.099], [8.435, 5.932, 24.573], [9.588, 0.678, 24.142], [5.596, 0.685, 22.56], [1.749, 2.425, 23.048], [1.673, 5.902, 20.84], [5.624, 9.426, 24.507], [7.08, 4.176, 18.996], [7.001, 5.927, 23.044], [3.472, 2.627, 18.142], [8.116, 4.178, 22.765], [3.884, 7.766, 18.807], [3.186, 5.927, 24.57], [5.326, 7.753, 20.4], [7.003, 9.429, 23.043], [1.906, 3.999, 18.9], [9.189, 8.211, 19.597], [0.06, 8.851, 17.347], [6.724, 2.438, 20.947], [4.334, 7.672, 24.134], [1.748, 5.922, 23.047], [8.438, 9.428, 24.571], [2.884, 5.983, 18.985], [0.375, 5.929, 24.519], [7.001, 2.428, 23.05], [8.241, 2.217, 17.289], [2.071, 9.289, 16.909], [6.662, 9.447, 20.918], [2.768, 5.254, 13.98], [6.813, 6.044, 20.856], [4.788, 2.782, 16.662], [4.12, 9.496, 20.607], [0.752, 0.029, 18.634], [8.437, 2.427, 24.578], [5.624, 5.926, 24.511], [0.377, 2.424, 24.522], [2.865, 4.174, 22.762], [3.99, 9.174, 13.984], [6.675, 1.828, 15.794], [5.132, 6.201, 15.181], [6.765, 3.025, 14.072], [10.0, 0.042, 14.094], [4.317, 4.699, 18.351], [4.377, 7.0, 13.386], [4.534, 6.595, 11.254], [10.468, 2.391, 17.039], [9.644, 1.493, 15.012], [2.952, 0.101, 15.495], [8.06, 6.173, 18.928], [6.337, 8.289, 13.387], [10.429, 4.391, 16.555], [9.762, 5.637, 20.134], [2.117, 5.887, 16.974], [3.683, 0.653, 18.724], [3.932, 4.82, 15.891], [2.131, 1.956, 16.722], [5.126, 0.281, 15.416], [1.324, 7.73, 18.886], [5.778, 9.883, 13.783], [1.216, 0.269, 13.875]]}, "structure_after_r2SCAN": {"cell_angstrom": [10.5, 10.5, 30.0], "elements": "Si Si O O O O O Si O O Si O O O Si O O O Si O O Si Si O O O O Si O O O O Si O Si O Si O Si O O O O O Si O Si Si Si O O Si Si O O O O O O Si O O O O O Si O Si Si O Si O O O O Hf O Hf Hf Hf O O O O O O Hf Hf Hf O O O Hf Hf Hf O O O O O Hf O O O O Hf Hf O O Hf O Hf O O O Hf Hf O O O Hf Hf O O Hf O Hf Hf O Hf O Hf O O O O O O O O O O O O O Y O O Mo O Y O Y O Y Y O O O O O Y O O O Mo O", "tags": "00011101010000001100100100011011000111101101111110000000010110110001011022212212211211211212211211212222111122221212121212111122212211111111222211111111111111111111111", "positions_angstrom": [[7.484, 8.54, 6.386], [7.099, 0.85, 6.374], [1.597, 6.34, 6.044], [6.696, 2.375, 11.464], [9.763, 9.123, 15.054], [9.121, 10.242, 12.19], [4.735, 9.194, 9.052], [1.577, 7.762, 11.156], [6.748, 2.186, 5.508], [0.705, 0.528, 10.847], [2.865, 2.581, 6.511], [6.34, 3.605, 7.618], [8.898, 7.745, 6.432], [1.711, 3.65, 6.074], [1.023, 4.974, 6.685], [5.766, 0.5, 7.274], [0.256, 5.092, 12.6], [0.401, 6.458, 14.753], [5.43, 6.338, 6.149], [4.28, 2.982, 5.871], [8.173, 4.41, 12.273], [6.027, 9.98, 8.524], [9.657, 0.68, 8.204], [10.067, 2.773, 11.555], [5.428, 6.012, 7.764], [2.886, 7.628, 8.0], [1.308, 4.886, 8.287], [5.021, 5.186, 10.834], [1.559, 6.373, 10.371], [9.919, 5.189, 6.493], [6.563, 0.334, 9.801], [9.645, 6.786, 16.984], [6.574, 5.019, 8.401], [10.076, 2.051, 8.999], [5.82, 3.424, 6.078], [1.88, 2.775, 10.364], [6.781, 3.591, 12.571], [5.473, 4.549, 12.29], [1.273, 5.961, 13.489], [6.456, 7.503, 5.72], [4.356, 1.731, 10.256], [9.843, 4.982, 10.183], [7.07, 8.876, 7.934], [1.856, 7.323, 12.704], [9.666, 4.343, 11.677], [6.408, 4.994, 9.977], [0.236, 5.795, 16.23], [5.748, 1.212, 10.894], [10.03, 9.914, 10.843], [3.097, 2.569, 8.11], [2.08, 8.963, 5.914], [1.762, 10.338, 6.745], [2.645, 7.499, 6.396], [8.332, 1.097, 7.394], [2.472, 10.2, 8.188], [7.482, 9.965, 5.574], [10.321, 6.966, 8.444], [2.599, 8.77, 10.437], [4.007, 6.961, 5.706], [0.491, 5.78, 9.356], [5.304, 0.245, 12.141], [2.395, 1.121, 5.99], [9.362, 10.054, 9.369], [3.932, 4.291, 10.026], [0.201, 0.15, 7.074], [9.241, 6.435, 7.323], [7.943, 5.784, 8.014], [0.449, 2.066, 10.4], [3.154, 8.936, 8.922], [0.103, 8.438, 11.113], [3.337, 2.849, 9.67], [5.884, 4.93, 5.422], [5.12, 4.078, 22.318], [5.122, 7.579, 22.312], [7.647, 0.585, 22.512], [-0.226, 7.341, 20.265], [7.644, 7.583, 22.509], [3.863, 0.578, 23.896], [4.765, 0.645, 20.166], [9.113, 4.081, 23.908], [2.393, 7.575, 22.503], [6.082, 0.667, 18.589], [7.142, 0.065, 14.306], [-0.127, 0.591, 22.314], [1.017, 2.206, 20.741], [3.848, 5.847, 20.392], [3.865, 4.076, 23.901], [0.175, 3.988, 20.154], [2.263, 9.31, 18.83], [5.153, 2.33, 24.275], [9.512, 2.616, 19.203], [-0.131, 4.079, 22.324], [9.113, 7.582, 23.896], [7.307, 9.464, 18.807], [7.504, 2.199, 19.001], [2.714, 2.324, 24.33], [0.885, 9.347, 20.638], [8.422, 9.682, 17.204], [-0.095, 9.333, 24.258], [3.924, 2.526, 19.899], [1.282, 9.329, 22.791], [-0.129, 7.577, 22.314], [2.397, 0.582, 22.505], [2.714, 9.326, 24.316], [6.2, 7.762, 18.554], [-0.19, 0.65, 20.183], [5.101, 4.234, 20.087], [8.393, 0.427, 19.862], [7.964, 5.837, 24.329], [9.117, 0.582, 23.899], [5.124, 0.589, 22.316], [1.277, 2.329, 22.804], [1.221, 5.804, 20.616], [5.153, 9.33, 24.263], [6.672, 4.072, 18.758], [6.529, 5.831, 22.801], [3.074, 2.517, 17.94], [7.645, 4.082, 22.521], [3.47, 7.653, 18.606], [2.715, 5.831, 24.327], [4.915, 7.647, 20.161], [6.532, 9.333, 22.8], [1.484, 3.882, 18.682], [8.762, 8.11, 19.327], [-0.337, 8.77, 17.125], [6.3, 2.335, 20.707], [3.862, 7.576, 23.891], [1.277, 5.826, 22.803], [7.966, 9.332, 24.327], [2.456, 5.895, 18.822], [-0.096, 5.833, 24.275], [6.529, 2.332, 22.806], [7.945, 2.132, 17.096], [1.705, 9.185, 16.719], [6.226, 9.364, 20.661], [2.644, 5.257, 13.933], [6.375, 5.959, 20.595], [4.433, 2.706, 16.504], [3.692, 9.396, 20.389], [0.342, -0.058, 18.406], [7.965, 2.331, 24.335], [5.153, 5.83, 24.268], [-0.095, 2.328, 24.278], [2.394, 4.078, 22.518], [3.842, 9.045, 13.9], [6.352, 1.795, 15.677], [5.031, 6.124, 15.185], [6.651, 3.082, 14.064], [9.789, -0.012, 13.943], [3.921, 4.594, 18.206], [4.337, 6.91, 13.347], [4.497, 6.626, 11.19], [10.15, 2.343, 16.841], [9.471, 1.457, 14.828], [2.695, -0.023, 15.342], [7.634, 6.074, 18.61], [6.23, 8.235, 13.35], [10.131, 4.325, 16.27], [9.33, 5.533, 19.844], [1.784, 5.804, 16.829], [3.314, 0.534, 18.487], [3.737, 4.798, 15.83], [1.786, 1.823, 16.526], [4.864, 0.23, 15.276], [0.92, 7.632, 18.687], [5.606, 9.812, 13.7], [1.017, 0.123, 13.735]]}, "run_times": ["melt and quench of 2 cells with the learned potential PET-MAD, 64 runs (167 atoms): 3,238 to 5,527 s each on 4 vCPUs (AMD EPYC, Intel Xeon).", "r²SCAN relaxation, 128 runs (167 atoms): 131 to 953 s each on 16 vCPUs (AMD EPYC, Intel Xeon).", "HSE06 single point, 4 runs (167 atoms): 482 to 805 s each on 16 vCPUs (AMD EPYC, Intel Xeon)."]}